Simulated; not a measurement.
{"formula": "AuInGeSe3", "space_group": "Cmcm", "property": "electric field gradients and quadrupole couplings", "method": {"name": "r²SCAN", "program": "dft", "known_error": "These runs use's own PAW data, which differ from the ground state's."}, "notes": ["The gradients are for atoms at rest. Vzz is the tensor's principal value of largest size. A coupling is the size of eQVzz/h, for the isotope's tabulated quadrupole moment Q (Stone, IAEA, INDC(NDS)-0833, 2021). A site's number counts its element's sites in the structure's order.", "Spin–orbit coupling is left out, which can move the gradients at and beside Au and In. In our tests it moved some heavy elements' by next to nothing, and Bi's in Bi₂Se₃ by over half."], "caution": "Some of these results are doubtful; see the notes after them.", "structure": {"cell": {"a": 3.937, "b": 13.901, "c": 10.596}, "sites": [["Au", "4c", 0, 0.3313, 0.25], ["In", "4a", 0, 0, 0], ["Ge", "4c", 0, 0.6867, 0.25], ["Se", "4c", 0, 0.0598, 0.25], ["Se", "8f", 0, 0.3641, 0.0218]], "relaxed_in": "r²SCAN", "starting_structure": "a calculated one from the Open Quantum Materials Database"}, "values": {"sites": {"Au": {"Vzz_1e21_V_per_m2": -37.0, "asymmetry": 0.14, "Vzz_axis": "along c (towards a neighbouring Se)", "isotope": "197Au", "quadrupole_coupling_size_MHz": 490, "highest_NQR_line_MHz": 246}, "In": {"Vzz_1e21_V_per_m2": 8.67, "asymmetry": 0.07, "isotope": "115In", "quadrupole_coupling_size_MHz": 162, "highest_NQR_line_MHz": 27.0}, "Ge": {"Vzz_1e21_V_per_m2": 11.0, "asymmetry": 0.31, "isotope": "73Ge", "quadrupole_coupling_size_MHz": 52.3, "highest_NQR_line_MHz": 8.65}, "Se1": {"Vzz_1e21_V_per_m2": 5.68, "asymmetry": 0.87}, "Se2": {"Vzz_1e21_V_per_m2": 14.1, "asymmetry": 0.02}}}, "ground_state": {"method": "r²SCAN", "program": "dft", "energy_above_hull_meV_per_atom": 101, "magnetic_order": "none"}, "notes_on_the_results": {"notes": ["By Löwdin's projections in the DFT code, Au's d orbitals hold 9.64 electrons, and dxy + dx²−y² − (dxz + dyz)/2 − dz² is +0.16, with z along the axis of Vzz. These counts move charge from anions to cations, so they compare only between sites with like neighbours, and to about 0.03 electron. A positive imbalance makes Vzz more positive, but uneven p orbitals, which aren't counted, often outweigh it.", "The gradient at Au is less sure than the known error says. Those of linear gold(I) were 11 to 38% too small, and those of square-planar gold(III) up to 1.9 mm/s off, most of all where the measured one is near zero.", "Where the asymmetry is near 1, Vzz's sign and axis say little.", "The remaining notes are on the crystal's structure and ground state.", "At its size, the gap in r²SCAN is typically 20 to 40% too narrow, by our tests, and can be under half the real one."]}, "run_times": {"this_property": ["r²SCAN single point with electric field gradients (12 atoms, 144 k-points): 41 s on 4 vCPUs (Intel Xeon).", "r²SCAN single point (12 atoms, 144 k-points): 25 s on 4 vCPUs (AMD EPYC).", "Together these used 4.4 vCPU-minutes."]}}